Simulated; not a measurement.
{"formula": "Zr3NbSn2C2", "space_group": "P3m1", "property": "optical response and colour of a metal", "method": {"name": "r²SCAN", "program": "dft", "known_error": "In our tests on 21 metals, its reflectance near 633 nm missed the measured one by 4 percentage points in the median, but by 19 to 28 in copper, TiN and AuAl₂, and in an earlier test by 38 in VN."}, "notes": ["The spectrum is that of independent particles, without local fields or spin–orbit coupling. The free electrons' damping isn't calculated, but taken as 0.1 eV. The transitions between bands are smeared by 0.1 eV, and their lifetimes, which would smooth peaks and dips, are left out.", "A reflectance is a flat surface's at normal incidence, and the colour is that of its mirror reflection in daylight. They and ε are means over polarisations. The film is free-standing and has that mean ε, and the sunlight is AM1.5G. The sphere is far smaller than the wavelength, and a value for a range is a mean over photon energy.", "The lowest plasmon is taken as the first energy at which ε₁ rises through zero with an ε₂ under 2, or under 5 if that zero is sharp. The strongest peak of energy loss can lie far higher. Over 8 eV ε₁ often grazes zero, so the plasmon can be many eV wide, and another zero could have counted. Its energy hasn't been tested against measurement."], "values": {"unscreened_plasma_energy_of_free_electrons_eV": 4.43, "least_unscreened_plasma_energy_over_polarisations_eV": 3.01, "polarisation_of_plasmon_and_onset": "across c", "lowest_plasmon_eV": 17.41, "interband_onset_eV": null, "reflectance_percent": {"450 nm": 48, "550 nm": 47, "633 nm": 46, "650 nm": 47}, "permittivity_at_633_nm": {"ε1": 4.4, "ε2": 16}, "interband_ε2": {"0.5 eV": 41, "0.75 eV": 30, "1 eV": 29, "1.25 eV": 21, "1.5 eV": 17, "2 eV": 16, "3 eV": 16, "5 eV": 12}, "colour_CIELAB": {"L*": 74, "a*": 0, "b*": -1, "C*": 1}, "sunlight_absorbed_by_an_opaque_piece_percent": 46, "daylight_through_a_10_nm_film_percent": 27, "width_of_hyperbolic_range_eV": 0.0, "absorption_of_a_small_sphere_in_water_um2_per_um3": {"400 to 700 nm": 13, "700 to 1350 nm": 6.6}, "mean_interband_ε2_from_800_to_2500_nm": 27}, "structure": {"cell": {"a": 3.333, "c": 14.502}, "sites": [["Zr", "1a", 0, 0, 0], ["Zr", "1a", 0, 0, 0.3349], ["Zr", "1b", "1/3", "2/3", 0.5089], ["Nb", "1b", "1/3", "2/3", 0.8333], ["Sn", "1a", 0, 0, 0.676], ["Sn", "1b", "1/3", "2/3", 0.1677], ["C", "1c", "2/3", "1/3", 0.4218], ["C", "1c", "2/3", "1/3", 0.9127]], "relaxed_in": "r²SCAN", "starting_structure": "a calculated one from the Open Quantum Materials Database"}, "ground_state": {"method": "r²SCAN", "program": "dft", "energy_above_hull_meV_per_atom": 12, "magnetic_order": "none"}, "notes_on_the_results": {"notes": ["The free electrons' plasma energy is 4.43 eV (5.0 across c and 3.0 along c). The plasmon is given for light polarised across c, where the crystal conducts best. That polarisation's ε₁ first rises through zero at 1.69 eV, but with an ε₂ of 18 that is too damped to count as a plasmon. The lowest zero that is sharp, or has little loss, is the plasmon at 17.41 eV.", "For light polarised across c, the ε₂ of the transitions between bands is already over 1 at 0.3 eV, the lowest energy that is looked at, so no onset is given. A clear window, in which it stays under 1 just above the plasmon, is looked for only where the plasmon lies under 5 eV.", "At 633 nm, depending on the polarisation, it reflects 48% across c and 43% along c, a contrast of 6 points by the unrounded values.", "The absorption of a small sphere of it in water has no strong, clear peak between 0.5 and 5 eV, but rises to 43 μm² per μm³ by 5 eV. The sphere's plasmon needs ε₁ near −3.5 and a small ε₂.", "From 3.88 eV to 5.13 eV, ε₁ is negative for one polarisation and positive for another, and that is the widest of several such stretches. But to count as hyperbolic it has to be larger in size than ε₂ in both, and no such range is 0.05 eV wide. Within that stretch it comes nearest at 4.96 eV, where ε is −2.5 + 11i across c and 3.2 + 14i along c."]}, "run_times": {"this_property": ["r²SCAN single point with independent-particle optics (8 atoms, 441 k-points, 62 empty bands): 16 min on 4 vCPUs (Intel Xeon)."]}}